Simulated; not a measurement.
{"formula": "SrNiN", "space_group": "Pnma", "property": "orbital make-up of the electronic states", "method": {"name": "r²SCAN, with Löwdin's projections of the states", "program": "our DFT code", "known_error": "In our tests on 61 crystals, our DFT code and VASP agreed within 0.05 eV on a centre and 1 point on a share nine times in ten, but another choice of orbitals often changes a share by 10 to 60% of itself, and typically moves a centre by 0.1 eV, or by 0.3 for an early metal's d and 0.7 for a metal's p."}, "notes": ["Our DFT code projects the states on free atoms' orbitals, made orthogonal by Löwdin's method, and our own script averages over energy, so counts and shares are approximate.", "A shell's centre is the mean energy of the middle 80% of its filled states, over all its element's atoms, and its marks are the means around their 10% and 90% points. Its count includes its share of the bonds, so a formally empty shell has one too.", "What a shell has below the lowest energy that is counted, as in the 2s bands of N, O and F, is left out, so its count can be short.", "Energies are from the Fermi level, and states are counted down to −12 eV. A shell may have gaps between its marks, so its centre is a mean and needn't be a level. Weight in a distant band can pull a mark far out, and the centre too.", "Densities of states are of both spins, and are converged to about 5%, except beside narrow peaks and in dips. Those at the Fermi level are averaged over about 0.1 eV, so beside a steep edge they take in its tail.", "The rest of the states lies in shells that aren't named, such as most elements' outer s, or in no orbital, as between the atoms. Most metals' empty p shells aren't projected on, so their neighbours' counts and shares take in part of that weight.", "The empty d shell of Sr is projected on for the shares, and not for the counts.", "The d shell of Sr is wide enough to take in part of the neighbours' states, so its weight at the Fermi level can be too high.", "The remaining notes are on the crystal's structure and ground state.", "r²SCAN can give a metal moments that are too large, or that the real one lacks, and can choose the wrong order."], "caution": "The crystal's structure or ground state is in some doubt; see the notes after the results.", "values": {"filled_shells": {"Ni 3d": {"electrons_per_atom": 8.7, "centre_eV": -2.15, "lower_mark_eV": -4.5, "upper_mark_eV": -0.9}, "N 2p": {"electrons_per_atom": 4.5, "centre_eV": -3.83, "lower_mark_eV": -5.8, "upper_mark_eV": -1.2}}, "states_at_the_fermi_level_per_eV_per_atom": 0.066, "mean_states_per_eV_per_atom_in_ranges_from_the_fermi_level": {"−1.5 to 0 eV": 0.69, "−0.3 to 0 eV": 0.4, "0 to 0.3 eV": 0.16, "0 to 1.5 eV": 0.3}, "shares_at_the_fermi_level_percent": {"Ni 3d": 57, "N 2p": 31, "Sr 4d": 9, "the rest": 3}, "states_at_the_fermi_level_per_eV_per_atom_of_its_element": {"Sr 4d": 0.018, "Ni 3d": 0.11, "N 2p": 0.061}}, "structure": {"cell": {"a": 9.071, "b": 13.212, "c": 5.215}, "sites": [["Sr", "4c", 0.0082, 0.25, 0.0059], ["Sr", "8d", 0.1676, 0.5867, 0.5227], ["Ni", "4a", 0, 0, 0], ["Ni", "8d", 0.1602, 0.1606, 0.5356], ["N", "4c", 0.2401, 0.25, 0.3086], ["N", "8d", 0.0801, 0.0776, 0.7647]], "relaxed_in": "r²SCAN", "starting_structure": "a calculated one from the Materials Project"}, "ground_state": {"method": "r²SCAN", "program": "our DFT code", "energy_above_hull_meV_per_atom": 0, "magnetic_order": "ferrimagnetic", "kind_of_order_is_decided_in_this_method": false}, "notes_on_the_results": {"notes": ["Within 1.5 eV of the Fermi level the density of states, per eV and atom and averaged over about 0.1 eV, is highest (1.55) at the lower end of that range. Within 1.5 eV of the Fermi level it is lowest (0.062) at +0.05 eV.", "The remaining notes are on the crystal's structure and ground state.", "The magnetic order is undecided, since the lowest states are too close to rank with confidence.", "In its magnetic order, a distortion shifts atoms by up to 0.02 Å, which is averaged out in the structure that is given.", "The ground state's bands, in r²SCAN, touch or overlap only slightly, and that functional can close a real gap."]}, "run_times": {"this_property": ["Our DFT code, r²SCAN single point with density of states, 2 runs (36 atoms, 84 k-points, 520-point k-mesh for the density of states, spin-polarised): 20 to 36 min each on 16 vCPUs (AMD EPYC).", "Of these, the runs added for the analysis of the shells (methods run: r²SCAN) used 5.3 vCPU-hours.", "Of these, the runs added for the analysis of the Fermi level (methods run: r²SCAN) used 9.6 vCPU-hours.", "A calculation may also rest on runs that weren't added for it."]}}